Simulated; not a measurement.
{"formula": "Hf6ON", "space_group": "P-31c", "property": "optical response and colour of a metal", "method": {"name": "r²SCAN", "program": "dft", "known_error": "In our tests on 21 metals, its reflectance near 633 nm missed the measured one by 4 percentage points in the median, but by 19 to 28 in copper, TiN and AuAl₂, and in an earlier test by 38 in VN."}, "notes": ["The spectrum is that of independent particles, without local fields or spin–orbit coupling. The free electrons' damping isn't calculated, but taken as 0.1 eV. The transitions between bands are smeared by 0.1 eV, and their lifetimes, which would smooth peaks and dips, are left out.", "A reflectance is a flat surface's at normal incidence, and the colour is that of its mirror reflection in daylight. They and ε are means over polarisations. The film is free-standing and has that mean ε, and the sunlight is AM1.5G. The sphere is far smaller than the wavelength, and a value for a range is a mean over photon energy.", "The lowest plasmon is taken as the first energy at which ε₁ rises through zero with an ε₂ under 2, or under 5 if that zero is sharp. The strongest peak of energy loss can lie far higher. Over 8 eV ε₁ often grazes zero, so the plasmon can be many eV wide, and another zero could have counted. Its energy hasn't been tested against measurement."], "values": {"unscreened_plasma_energy_of_free_electrons_eV": 2.05, "least_unscreened_plasma_energy_over_polarisations_eV": 1.82, "polarisation_of_plasmon_and_onset": "along c", "lowest_plasmon_eV": 16.72, "interband_onset_eV": null, "reflectance_percent": {"450 nm": 49, "550 nm": 49, "633 nm": 47, "650 nm": 47}, "permittivity_at_633_nm": {"ε1": 5.5, "ε2": 17}, "interband_ε2": {"0.5 eV": 51, "0.75 eV": 39, "1 eV": 29, "1.25 eV": 24, "1.5 eV": 22, "2 eV": 17, "3 eV": 14, "5 eV": 7.1}, "colour_CIELAB": {"L*": 75, "a*": -1, "b*": -1, "C*": 2}, "sunlight_absorbed_by_an_opaque_piece_percent": 48, "daylight_through_a_10_nm_film_percent": 25, "width_of_hyperbolic_range_eV": 0.0, "absorption_of_a_small_sphere_in_water_um2_per_um3": {"400 to 700 nm": 14, "700 to 1350 nm": 5.3}, "mean_interband_ε2_from_800_to_2500_nm": 32}, "structure": {"cell": {"a": 5.563, "c": 10.292}, "sites": [["Hf", "12i", 0.007, 0.3304, 0.1233], ["O", "2c", "1/3", "2/3", 0.25], ["N", "2b", 0, 0, 0]], "relaxed_in": "r²SCAN", "starting_structure": "a calculated one from the Alexandria database"}, "ground_state": {"method": "r²SCAN", "program": "dft", "energy_above_hull_meV_per_atom": 4, "magnetic_order": "none"}, "notes_on_the_results": {"notes": ["The free electrons' plasma energy is 2.05 eV (1.8 across c and 2.4 along c). The plasmon is given for light polarised along c, where the crystal conducts best. That polarisation's ε₁ first rises through zero at 0.30 eV, but with an ε₂ of 101 that is too damped to count as a plasmon. The lowest zero that is sharp, or has little loss, is the plasmon at 16.72 eV.", "For light polarised along c, the ε₂ of the transitions between bands is already over 1 at 0.3 eV, the lowest energy that is looked at, so no onset is given. A clear window, in which it stays under 1 just above the plasmon, is looked for only where the plasmon lies under 5 eV.", "The absorption of a small sphere of it in water has no strong, clear peak between 0.5 and 5 eV, but rises to 59 μm² per μm³ by 5 eV. The sphere's plasmon needs ε₁ near −3.5 and a small ε₂.", "From 4.20 eV to 4.90 eV, ε₁ is negative for one polarisation and positive for another, and that is the widest of several such stretches. But to count as hyperbolic it has to be larger in size than ε₂ in both, and no such range is 0.05 eV wide. Within that stretch it comes nearest at 4.52 eV, where ε is 1.2 + 7.5i across c and −1.5 + 7.8i along c."]}, "run_times": {"this_property": ["r²SCAN single point with independent-particle optics (16 atoms, 320 k-points, 310 bands, k·p interpolation between the k-points): 87 s on 16 vCPUs (AMD EPYC)."]}}